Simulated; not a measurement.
{"formula": "Ti6FeSi2", "space_group": "P-62m", "property": "plasma frequency and Fermi velocity", "method": {"name": "r²SCAN", "program": "The DFT code and BoltzTraP2 26.3.1", "known_error": "In our tests on 28 metals, its plasma frequencies missed the measured ones by 13% in the median and were mostly too high, most of all in the magnets Fe and FeSn, at 1.7 and 2.6 times the measured."}, "notes": ["BoltzTraP2 interpolated the bands from 2293 irreducible k-points. The sums over the Fermi surface are at 300 K, without spin–orbit coupling, averaged over magnetic domains. The plasma frequency is Drude's, unscreened. All electrons are taken to have one mean free path λ, which isn't calculated. Correlations that make electrons heavier are left out.", "These are the figures of the magnetic order that is given, and can change much with that order.", "The remaining notes are on the crystal's structure and ground state.", "r²SCAN puts the magnetic metals Cr, Fe and Co too low in energy beside many of their compounds, so one that has been made can seem unstable, most of all where that element is among its competing phases."], "caution": "The crystal's structure or ground state is in some doubt; see the notes after the results.", "values": {"plasma_frequency_eV": 2.5, "rms_fermi_velocity_1e5_m_per_s": 2.18, "resistivity_times_mean_free_path_1e-16_ohm_m2": 19.2, "lowest_plasma_frequency_eV": 1.95, "highest_plasma_frequency_eV": 3.33, "resistivity_times_mean_free_path_along_best_axis_1e-16_ohm_m2": 13.0, "resistivity_times_mean_free_path_along_worst_axis_1e-16_ohm_m2": 25.4}, "structure": {"cell": {"a": 7.161, "c": 3.072}, "sites": [["Ti", "3f", 0.4031, 0, 0], ["Ti", "3g", 0.7457, 0, 0.5], ["Fe", "1a", 0, 0, 0], ["Si", "2d", "1/3", "2/3", 0.5]], "relaxed_in": "r²SCAN", "starting_structure": "a guess, made by putting other elements into a known structure and scaling its cell"}, "ground_state": {"method": "r²SCAN", "program": "dft", "energy_above_hull_meV_per_atom": 51, "magnetic_order": "antiferromagnetic"}, "notes_on_the_results": {"notes": ["The plasma frequency is 1.95 eV in the ab plane and 3.33 along c, with a root mean square of 2.50. On their own k-mesh, these sums have 0.76 states per eV and atom at the Fermi level.", "The resistivity times λ is 25.4 × 10⁻¹⁶ Ω m² in the ab plane and 13.0 along c, with a harmonic mean of 19.2.", "The remaining notes are on the crystal's structure and ground state.", "DFT often gives a metal weak moments that the real one lacks, so this one's may not be real."]}, "run_times": {"this_property": ["r²SCAN single point with band energies, 14 runs (18 atoms, 512 k-points, spin-polarised): from 80 s (bands at 470 k-points) to 3.2 min (bands at 471 k-points) on 16 vCPUs (AMD EPYC), summing to 33 min.", "BoltzTraP2, band interpolation and Boltzmann transport, 5 runs (18 atoms, 24 bands): from 6 s (54 irreducible k-points) to 31 s (2,293 irreducible k-points) on 4 vCPUs (Intel Xeon), summing to 61 s.", "Together these used 8.9 vCPU-hours."]}}